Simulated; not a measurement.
{"formula": "MgCo4Al8", "space_group": "I4/mmm", "property": "magnetic moments under pressure", "method": {"name": "r²SCAN, from cells of slightly less and more volume with the shape and atoms relaxed, at 0 K", "program": "dft", "known_error": "In our tests of r²SCAN on three strongly magnetic metals, the net moment's fall with pressure was within 12% of the measured one in two of them, but three times too small in YFe₂, and in 29 crystals whose d ln m/d ln V was 1 or more, another meta-GGA found no magnetic order in half, and typically differed by a factor of two in the rest."}, "notes": ["The remaining notes are on the crystal's structure and ground state.", "r²SCAN puts the magnetic metals Cr, Fe and Co too low in energy beside many of their compounds, so one that has been made can seem unstable, most of all where that element is among its competing phases.", "r²SCAN can give a metal moments that are too large, or that the real one lacks, and can choose the wrong order."], "caution": "The crystal's structure or ground state is in some doubt; see the notes after the results.", "values": {"log_moment_slope_with_log_volume": 2.46, "hydrostatic_bulk_modulus_GPa": 133}, "structure": {"cell": {"a": 8.393, "c": 5.052}, "sites": [["Mg", "2a", 0, 0, 0], ["Co", "8f", 0.25, 0.25, 0.25], ["Al", "8i", 0.3349, 0, 0], ["Al", "8j", 0.2751, 0.5, 0]], "relaxed_in": "r²SCAN", "starting_structure": "a guess, made by putting other elements into a known structure and scaling its cell"}, "ground_state": {"method": "r²SCAN", "program": "dft", "energy_above_hull_meV_per_atom": 92, "magnetic_order": "ferromagnetic"}, "notes_on_the_results": {"notes": ["With 2% less and more volume (steps of 0.02 in ln V), and the shape and atoms relaxed, in the same magnetic order, the pressure changes by +2.77 and −2.54 GPa, which is a bulk modulus of 133 GPa. Each 1% of volume changes a by 0.32% and c by 0.36%.", "The integral of the spin density's size, which is 0.17 μB per atom, changes by −4.88% when squeezed and by +4.95% when stretched, so d ln m/d ln V is 2.46. The net moment changes by −0.051 and +0.047 μB per formula unit.", "The remaining notes are on the crystal's structure and ground state.", "In its magnetic order, a distortion strains the crystal by up to 0.2% and shifts atoms by up to 0.02 Å, which is averaged out in the structure that is given."]}, "run_times": {"this_property": ["r²SCAN relaxation in a fixed cell, 6 runs (13 atoms, 500 k-points, spin-polarised): from 19 s (1 step) to 44 s (5 steps) on 16 vCPUs (AMD EPYC), summing to 3.4 min."]}}